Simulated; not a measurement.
{"formula": "ReB4", "space_group": "P6_3/mmc", "property": "relaxed structure and ground state", "method": {"name": "optB88-vdW", "program": "VASP 6.6.1", "in_general": "The crystal is relaxed with density functional theory in VASP, a plane-wave PAW code, using optB88-vdW, a nonlocal van der Waals functional, with spin. DFT starts from a learned potential's guess (PET-MAD or PET-OMat) where that lies near the starting structure, and from the starting structure too where the guess goes far. A few collinear magnetic orders are tried wherever a moment survives, and the relaxation keeps the starting symmetry unless such an order lowers it. All this is at 0 K, for perfectly ordered crystals, without zero-point energy, spin–orbit coupling or a Hubbard U. VASP gives the energies, forces and stresses, and our own optimiser moves the atoms and the cell, with the stress corrected for the finite cutoff."}, "values": {"volume_Å3_per_atom": 8.13, "density_g_per_cm3": 9.37, "formation_energy_eV_per_atom": -0.151, "band_gap_eV": 0.0, "magnetic_order": "none"}, "structure": {"cell": {"a": 2.943, "c": 10.837}, "sites": [["Re", "2c", "1/3", "2/3", 0.25], ["B", "4f", "1/3", "2/3", 0.0419], ["B", "4f", "1/3", "2/3", 0.6148]], "relaxed_in": "optB88-vdW", "starting_structure": "a guess, made by putting its elements into the structure of WB4 from the Open Quantum Materials Database", "before_relaxation": {"space_group": "P6_3/mmc", "cell": {"a": 2.951, "c": 10.999}, "sites": [["Re", "2c", "1/3", "2/3", 0.25], ["B", "4f", "1/3", "2/3", 0.0454], ["B", "4f", "1/3", "2/3", 0.6109]]}}, "notes_on_the_results": {"notes": ["Relaxed ReB₄: space group P6_3/mmc, 10 atoms in the primitive cell, 8.13 Å³ per atom, 9.37 g/cm³", "Neighbours: Re has 8 B (6 at 2.24 and 2 at 2.26 Å) and 6 Re at 2.94 Å. B1 has 7 B (1 at 1.70, 3 at 1.87 and 3 at 1.93 Å) and 1 Re at 2.26 Å. B2 has 4 B (1 at 1.70 and 3 at 1.87 Å) and 3 Re at 2.24 Å.", "Formation energy: −0.151 eV per atom, from hcp Re (space group P6_3/mmc) and α-rhombohedral B (space group R-3m).", "Magnetism: no moments survive from a start with parallel spins.", "Band gap (optB88-vdW): none, so it is a metal. The density of states at the Fermi level, averaged over about 0.1 eV, is 0.20 per eV per atom."]}, "run_times": {"this_calculation": ["The learned potential PET-MAD, first guess at the structure, which DFT may not use (10 atoms): 10 s on 4 vCPUs (AMD EPYC).", "VASP, optB88-vdW single point, 2 runs (10 atoms): 24 s (72 k-points, spin-polarised, light settings) and 66 s (784 k-points) on 16 vCPUs.", "The learned potential PET-OMat, finite-difference Hessian to precondition DFT's relaxation, 2 runs (10 atoms): 7 to 10 s each on 4 vCPUs (AMD EPYC).", "VASP, optB88-vdW relaxation, 2 runs (10 atoms): 81 s (300 k-points, 4 steps) and 2.5 min (784 k-points, 3 steps) on 16 vCPUs.", "VASP, optB88-vdW single point with band energies (10 atoms, 676 k-points, bands at 125 k-points): 2.5 min on 16 vCPUs (AMD EPYC).", "Together these used 2.1 vCPU-hours."]}}